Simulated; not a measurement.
{"material": "amorphous Si₇₀Ca₂₄B₆ oxynitride with 68% N", "nominal_atomic_percent": {"B": 2.62, "Ca": 10.48, "N": 38.32, "O": 18.03, "Si": 30.55}, "how_its_cells_were_made": "The learned potential PET-MAD-S 1.6 cooled 6 melts of about 101 atoms (starting temperature 3900 to 4400 K) at 110 to 120 K/ps, with its pressure corrected to DFT's, to 45% of their starting temperature, and then to 300 K in a few ps. VASP, in r²SCAN+rVV10 without spin, then relaxed each glass's atoms and volume at 0 K. Springs kept the hot anions from pairing. So fast a quench leaves more disorder than a real glass has, and the composition may really crystallise or unmix.", "cell": "Number 5 of 6. One cell's values scatter about the glass's.", "atoms_in_the_cell": {"B": 3, "Ca": 11, "N": 39, "O": 19, "Si": 31}, "structure": {"method": "A learned potential's quench, last relaxed in r²SCAN+rVV10 by our DFT code.", "cubic_cell_side_angstrom": 10.836, "positions_angstrom": {"B": [[3.13, 3.85, 8.46], [6.64, 1.54, 10.77], [8.52, 1.53, 1.98]], "Ca": [[3.97, 4.88, 5.99], [9.69, 7.54, 1.81], [10.76, 4.41, 7.45], [3.45, 10.17, 4.67], [5.88, 1.82, 3.02], [3.34, 9.47, 0.76], [0.74, 4.16, 1.07], [4.68, 1.25, 7.91], [7.21, 3.92, 7.87], [6.71, 8.72, 3.29], [5.43, 3.77, 10.46]], "N": [[10.35, 0.3, 10.79], [6.77, 10.44, 7.21], [5.22, 8.01, 7.5], [6.68, 5.08, 1.31], [8.36, 2.7, 2.72], [0.68, 9.05, 1.51], [4.97, 4.04, 3.51], [9.16, 6.5, 10.51], [8.69, 5.66, 6.72], [9.87, 0.45, 5.28], [2.14, 8.36, 7.17], [10.72, 6.76, 8.28], [0.38, 7.25, 3.62], [9.03, 8.97, 3.78], [7.19, 0.16, 4.24], [4.08, 5.6, 0.28], [8.81, 0.05, 8.98], [7.84, 1.1, 0.7], [8.05, 2.0, 6.91], [6.45, 7.36, 10.77], [10.26, 8.06, 6.27], [0.93, 9.57, 4.33], [1.99, 0.69, 1.11], [7.98, 7.99, 8.36], [1.75, 0.45, 6.29], [3.27, 7.82, 9.68], [3.07, 8.41, 2.88], [2.59, 5.65, 3.3], [6.55, 1.63, 9.29], [4.13, 6.99, 5.12], [0.06, 4.38, 3.68], [5.32, 6.68, 2.64], [10.53, 1.84, 7.91], [1.12, 1.52, 3.7], [9.45, 4.94, 1.6], [1.27, 5.85, 5.94], [8.15, 9.12, 0.24], [1.23, 0.07, 8.74], [7.74, 5.15, 3.92]], "O": [[6.16, 4.93, 6.19], [4.99, 0.95, 5.71], [5.46, 9.31, 5.16], [5.58, 1.92, 0.71], [1.27, 6.27, 10.74], [2.27, 2.78, 7.99], [7.69, 4.31, 9.95], [3.58, 10.07, 8.04], [5.54, 9.58, 1.4], [3.78, 0.87, 3.13], [6.91, 7.29, 5.4], [4.44, 3.62, 8.29], [10.72, 4.41, 9.74], [10.75, 2.84, 5.75], [9.31, 0.45, 2.51], [2.64, 3.11, 2.15], [2.46, 3.49, 4.7], [5.99, 9.61, 9.53], [2.59, 5.04, 8.88]], "Si": [[10.7, 6.01, 9.82], [8.7, 10.72, 10.71], [6.55, 8.98, 8.09], [10.37, 8.45, 4.63], [7.58, 0.9, 8.13], [5.38, 7.76, 5.81], [9.6, 1.73, 6.4], [3.66, 8.37, 8.18], [1.06, 5.79, 4.23], [3.77, 6.97, 3.46], [8.81, 10.67, 3.99], [7.45, 5.69, 5.56], [2.44, 1.46, 2.5], [1.41, 8.56, 2.97], [5.48, 6.3, 0.91], [6.39, 9.06, 0.19], [1.99, 10.02, 7.51], [6.24, 10.78, 5.6], [8.23, 5.04, 0.44], [10.43, 0.54, 9.1], [0.87, 7.21, 6.86], [0.85, 3.06, 4.41], [0.68, 0.31, 4.85], [9.04, 4.2, 3.06], [2.89, 6.25, 10.14], [3.32, 4.1, 3.31], [6.21, 5.13, 2.99], [1.33, 1.49, 7.65], [9.21, 7.15, 7.36], [0.63, 10.63, 1.06], [8.04, 7.64, 10.04]]}}, "density": {"method": "The volume that VASP's r²SCAN+rVV10 gave after the learned potential's quench.", "known_error": "It was 4% from the measured density (root mean square) in 45 oxide glasses and dense films.", "g_per_cm3": 2.86}, "thermal_conductivity": {"method": "Calculated by the harmonic theory of Allen and Feldman, in r²SCAN+rVV10 without spin, by our plane-wave PAW DFT code. That relaxed the cell's atoms again at its volume, to 0.003 eV/Å, and found its force constants by perturbation theory, at 500 eV and Γ. They were interpolated to 4×4×4 wavevectors, with the long-ranged forces of the Born charges. A mode's diffusivity sums its couplings to the others by the heat flux, and we gave that sum's delta function a Gaussian's standard deviation of 1.5 meV, which is four spacings of the lower half of the modes. The modes have Bose–Einstein statistics, and the structure is frozen at every temperature. Anharmonicity, the long free paths of sound waves, any electrons' heat and a film's interfaces are left out.", "known_error": "It usually reads low, and it failed its check on films. For about 55 bulk oxide glasses at room temperature, it gave a median 0.8 of the measured value, and 0.65 to 1.1 for eight in ten. About a quarter of those were measured as diffusivities, which we multiplied by our own heat capacities. For 19 oxide and nitride films the median was 0.8 too, but that range was 0.5 to 1.6, and it predicted the changes between one laboratory's films no better than assuming none. In–Zn and In–Ga–Zn oxides read 0.45 to 0.75, and no oxide of Hf or Zr could be checked. Other temperatures are nearly unchecked, and the cold values can be much lower still, as Si₃N₄'s was at 100 K.", "at_300_k_w_per_m_k": 0.979, "along_x_y_and_z_at_300_k_w_per_m_k": [1.06, 0.916, 0.966], "by_temperature_w_per_m_k": {"100 K": 0.419, "150 K": 0.63, "200 K": 0.783, "250 K": 0.896, "300 K": 0.979, "400 K": 1.09, "500 K": 1.16, "600 K": 1.2}}, "dielectric_response": {"method": "Perturbation theory in r²SCAN+rVV10 by our DFT code, on a shifted 2×2×2 mesh, with the ions' part from the harmonic modes at Γ. One soft mode can dominate that part in a cell.", "known_error": "These weren't themselves checked against measurements. In 356 oxide cells both constants were a median 2% above those of a method in VASP, whose static constant erred by about 25% against measured oxides. That one was 1.6 to 1.8 times too high for five of nine films with much La or Zr, and only 0.4 to 0.6 of the four highest measured constants, those of Nb₂O₅, SrTa₂O₆, LaLuO₃ and a bismuth borate.", "electronic_dielectric_constant": 3.54, "static_dielectric_constant": 8.92, "mean_born_charges_e": {"B": 2.25, "Ca": 2.41, "N": -2.33, "O": -2.0, "Si": 3.08}}, "run_times": ["r²SCAN+rVV10 relaxation, perturbation theory with a field and Allen–Feldman sums in our DFT code (103 atoms): 420 s on 16 vCPUs (AMD EPYC)."]}